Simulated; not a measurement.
{"formula": "Ti5Sn2", "space_group": "C2/m", "property": "Bader charges", "method": {"name": "r²SCAN, with Bader's analysis of the density", "program": "our DFT code", "known_error": "In our tests on over 100 crystals, our DFT code's and VASP's mean charges of an element differed by 0.01 e in the median, and by about 0.3 e at most, in perchlorates, where our DFT code's match a calculation with all the electrons."}, "notes": ["Sites are numbered by element in the order of the structure's list, and are given only where an element's atoms differ by 0.05 e or more.", "A Bader charge is not an oxidation state: in a salt it's usually smaller, and in an alloy it also counts how the atoms share the space.", "Our own script averages the atoms' charges, and gives any maximum of the density on a bond between two like atoms of a non-metal or metalloid to those atoms.", "Electrons between the atoms, as in an electride, count as an atom's unless the density has a maximum there.", "The values leave out spin–orbit coupling.", "The remaining notes are on the crystal's structure and ground state.", "r²SCAN can give a metal moments that are too large, or that the real one lacks, and can choose the wrong order."], "caution": "The crystal's structure or ground state is in some doubt; see the notes after the results.", "values": {"mean_charges_e": {"Ti": 0.59, "Sn": -1.47}, "charges_of_unlike_sites_e": {"Ti1": 0.5, "Ti2": 0.65, "Ti3": 0.57}, "mean_basin_volumes_Å3": {"Ti": 14.6, "Sn": 27.3}}, "structure": {"cell": {"a": 9.786, "b": 3.758, "c": 6.989, "beta": 96.17}, "sites": [["Ti", "2a", 0, 0, 0], ["Ti", "4i", 0.1449, 0, 0.4251], ["Ti", "4i", 0.2921, 0, 0.8626], ["Sn", "4i", 0.4217, 0, 0.2772]], "relaxed_in": "r²SCAN", "starting_structure": "a calculated one from the Alexandria database"}, "ground_state": {"method": "r²SCAN", "program": "our DFT code", "energy_above_hull_meV_per_atom": 32, "magnetic_order": "antiferromagnetic"}, "notes_on_the_results": {"notes": ["The remaining notes are on the crystal's structure and ground state.", "In its magnetic order, a distortion strains the crystal by up to 0.4% and shifts atoms by up to 0.02 Å, which is averaged out in the structure that is given."]}, "run_times": {"this_property": ["Our DFT code, r²SCAN single point with Bader charges (14 atoms, 384 k-points, spin-polarised): 1.8 min on 16 vCPUs (AMD EPYC)."]}}